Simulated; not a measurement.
{"formula": "RuIrPdPt", "space_group": "P4mm", "property": "relaxed structure and formation energy", "method": {"name": "r²SCAN", "program": "dft", "known_error": "On alloys and other crystals with few anions or none in our tests, it missed measured formation enthalpies by 0.05 eV per atom and volumes by 1.5% on average. Its competing phases and elements may have used any of our builds. Put on one zero, their energies agreed within 0.13 meV per atom in nine of ten, but about one magnetic run in fifty ended in another state."}, "notes": ["A learned potential took the relaxation's first steps, and DFT finished it. No distortion of lower symmetry was looked for, except any that an order of spins or orbitals brings, so the crystal may be unstable against one.", "The values with spin–orbit coupling rest on a further run, with no atom moved. All the others leave it out.", "The hull is built from a list of measured and predicted phases of these elements, in the same method. Most of those were relaxed by a learned potential and then loosely by DFT, which in a few left the potential's cell as it was.", "In our tests the cohesive energies of 22 transition metals missed by 0.4 eV per atom on average, and a compound carries its elements' errors in proportion.", "The states at the Fermi level are averaged over about 0.1 eV.", "The formation energy is relative to hcp Ru, fcc Ir, fcc Pd (ferromagnetic in r²SCAN, unlike the real metal; the moments lower that metal by about 10 meV per Pd atom) and fcc Pt.", "Our list of phases has no other structure of this formula, so none was compared."], "values": {"formation_energy_eV_per_atom": -0.029, "energy_above_hull_meV_per_atom": 17, "cohesive_energy_eV_per_atom": 5.83, "band_gap_eV": 0.0, "states_at_fermi_level_per_eV_per_atom": 0.88, "unenhanced_sommerfeld_coefficient_mJ_per_K2_per_mol_of_atoms": 2.07, "density_g_per_cm3": 17.08, "volume_Å3_per_atom": 14.46, "magnetic_order": "none", "formation_energy_with_spin_orbit_eV_per_atom": -0.031, "band_gap_with_spin_orbit_eV": 0.0, "states_at_fermi_level_with_spin_orbit_per_eV_per_atom": 0.89, "dimensions_of_bonding": 3, "is_polar": true, "nearest_neighbours_Å": {"Ru–Ir": 2.61, "Pd–Pd": 2.72, "Pt–Pt": 2.72}, "neighbours": {"Ru": "4 Ir at 2.61 Å, 4 Ru at 2.72 Å and 4 Pt at 2.74 Å [cuboctahedron]", "Ir": "4 Ru at 2.61 Å, 4 Ir at 2.72 Å and 4 Pd at 2.78 Å [cuboctahedron]", "Pd": "4 Pd at 2.72 Å, 4 Ir at 2.78 Å and 4 Pt at 2.83 Å [cuboctahedron]", "Pt": "4 Pt at 2.72 Å, 4 Ru at 2.74 Å and 4 Pd at 2.83 Å [cuboctahedron]"}, "shortest_distances_of_other_pairs_Å": {"Ir–Pt": 3.72, "Ru–Pd": 3.78}, "lowest_mixture_of_other_formulas": [{"formula": "RuIr", "space_group": "Pmma", "share_of_atoms": 0.5, "formation_energy_eV_per_atom": -0.052, "structure_is_from": "our own calculations"}, {"formula": "PdPt", "space_group": "R-3m", "share_of_atoms": 0.5, "formation_energy_eV_per_atom": -0.04, "structure_is_from": "the Materials Project"}], "energy_above_that_mixture_meV_per_atom": 17}, "structure": {"cell": {"a": 2.722, "c": 7.804}, "sites": [["Ru", "1a", 0, 0, 0], ["Ir", "1b", 0.5, 0.5, 0.2267], ["Pd", "1a", 0, 0, 0.4844], ["Pt", "1b", 0.5, 0.5, 0.75]], "relaxed_in": "r²SCAN", "before_relaxation": {"source": "a calculated one from the Alexandria database", "space_group": "P4mm", "cell": {"a": 2.745, "c": 7.877}, "sites": [["Ru", "1a", 0, 0, 0], ["Ir", "1b", 0.5, 0.5, 0.226], ["Pd", "1a", 0, 0, 0.4835], ["Pt", "1b", 0.5, 0.5, 0.7491]]}}, "notes_on_the_results": {"notes": ["No lower state came from starting with parallel or opposed spins."]}, "run_times": {"relaxation_and_ground_state": ["The learned potential PET-MAD, first guess at the structure, which DFT may not use (4 atoms): 12 s on 4 vCPUs (AMD EPYC).", "r²SCAN single point, 18 runs: from 6 s (4 atoms, 648 k-points, light settings) to 29 s (8 atoms, 400 k-points, spin-polarised, light settings) on 4 vCPUs (Intel Xeon), summing to 4.2 min.", "r²SCAN relaxation (4 atoms, 726 k-points, 5 steps): 18 s on 4 vCPUs (Intel Xeon).", "r²SCAN relaxation (4 atoms, 3,468 k-points, 6 steps): 12 s on 16 vCPUs (AMD EPYC).", "r²SCAN single point with band energies (4 atoms, 726 k-points, bands at 333 k-points): 15 s on 4 vCPUs (Intel Xeon).", "r²SCAN single point with density of states (4 atoms, 2,250 k-points): 19 s on 4 vCPUs (Intel Xeon).", "r²SCAN+SOC single point with density of states (4 atoms, 2,250 k-points): 16 s on 16 vCPUs (AMD EPYC).", "Together these used 29 vCPU-minutes."]}}